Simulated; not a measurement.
{"formula": "V2Fe3Ge", "space_group": "P6_3/mmc", "property": "optical response and colour of a metal", "method": {"name": "r²SCAN", "program": "dft", "known_error": "In our tests on 21 metals, its reflectance near 633 nm missed the measured one by 4 percentage points in the median, but by 19 to 28 in copper, TiN and AuAl₂, and in an earlier test by 38 in VN."}, "notes": ["The spectrum is that of independent particles, without local fields or spin–orbit coupling. The free electrons' damping isn't calculated, but taken as 0.1 eV. The transitions between bands are smeared by 0.1 eV, and their lifetimes, which would smooth peaks and dips, are left out.", "A reflectance is a flat surface's at normal incidence, and the colour is that of its mirror reflection in daylight. They and ε are means over polarisations. The film is free-standing and has that mean ε, and the sunlight is AM1.5G. The sphere is far smaller than the wavelength, and a value for a range is a mean over photon energy. The dip is the lowest clear local minimum from 390 to 750 nm, and its place is only rough.", "These are the figures of the magnetic order that is given, and can change much with that order. The plasma energy and colour can be far off if the moments are false.", "The lowest plasmon is taken as the first energy at which ε₁ rises through zero with an ε₂ under 2, or under 5 if that zero is sharp. The strongest peak of energy loss can lie far higher. Over 8 eV ε₁ often grazes zero, so the plasmon can be many eV wide, and another zero could have counted. Its energy hasn't been tested against measurement.", "The remaining notes are on the crystal's structure and ground state.", "r²SCAN puts the magnetic metals Cr, Fe and Co too low in energy beside many of their compounds, so one that has been made can seem unstable, most of all where that element is among its competing phases.", "r²SCAN can give a metal moments that are too large, or that the real one lacks, and can choose the wrong order.", "r²SCAN's large moments on V made several metals' volumes over 5% too large in our tests."], "structure": {"cell": {"a": 4.737, "c": 7.975}, "sites": [["V", "4f", "1/3", "2/3", 0.0661], ["Fe", "6h", 0.8282, 0.6564, 0.25], ["Ge", "2a", 0, 0, 0]], "relaxed_in": "r²SCAN", "starting_structure": "a calculated one from the Alexandria database"}, "values": {"unscreened_plasma_energy_of_free_electrons_eV": 2.23, "least_unscreened_plasma_energy_over_polarisations_eV": 2.18, "polarisation_of_plasmon_and_onset": "none, as they are those of the mean ε", "lowest_plasmon_eV": 19.42, "interband_onset_eV": null, "reflectance_percent": {"450 nm": 52, "550 nm": 54, "633 nm": 54, "650 nm": 55}, "permittivity_at_633_nm": {"ε1": 2.6, "ε2": 23}, "dip_in_reflectance": {"wavelength_nm": 440, "reflectance_percent": 52}, "interband_ε2": {"0.5 eV": 79, "0.75 eV": 57, "1 eV": 40, "1.25 eV": 31, "1.5 eV": 27, "2 eV": 22, "3 eV": 21, "5 eV": 7.1}, "colour_CIELAB": {"L*": 78, "a*": -1, "b*": 1, "C*": 1}, "sunlight_absorbed_by_an_opaque_piece_percent": 42, "daylight_through_a_10_nm_film_percent": 20, "width_of_hyperbolic_range_eV": 0.0, "absorption_of_a_small_sphere_in_water_um2_per_um3": {"400 to 700 nm": 12, "700 to 1350 nm": 4.6}, "mean_interband_ε2_from_800_to_2500_nm": 44}, "ground_state": {"method": "r²SCAN", "program": "dft", "energy_above_hull_meV_per_atom": 121, "magnetic_order": "antiferromagnetic"}, "notes_on_the_results": {"notes": ["The free electrons' plasma energy is 2.23 eV (2.3 across c and 2.2 along c). The mean ε₁ first rises through zero at 1.19 eV, but with an ε₂ of 34 that is too damped to count as a plasmon. The lowest zero that is sharp, or has little loss, is the plasmon at 19.42 eV.", "The mean ε₂ of the transitions between bands is already over 1 at 0.3 eV, the lowest energy that is looked at, so no onset is given. A clear window, in which it stays under 1 just above the plasmon, is looked for only where the plasmon lies under 5 eV.", "The absorption of a small sphere of it in water has no strong, clear peak between 0.5 and 5 eV, but rises to 73 μm² per μm³ by 5 eV. The sphere's plasmon needs ε₁ near −3.5 and a small ε₂.", "From 2.48 eV to 3.02 eV, ε₁ is negative for one polarisation and positive for another, and that is the widest of several such stretches. But to count as hyperbolic it has to be larger in size than ε₂ in both, and no such range is 0.05 eV wide. Within that stretch it comes nearest at 2.57 eV, where ε is 2.8 + 21i across c and −2.8 + 21i along c."]}, "run_times": {"this_property": ["r²SCAN single point with independent-particle optics (12 atoms, 847 k-points, 189 bands, k·p interpolation between the k-points, spin-polarised): 3.1 min on 16 vCPUs (Intel Xeon)."]}}